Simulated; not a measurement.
{"film": "amorphous In–Ga–Zn oxide (In:Ga:Zn = 1:1:4)", "defect": "one added H", "method": "Plane-wave PAW DFT in VASP 6.6.1, with the potentials In_d, Ga_d_GW, Zn, O and H, at 450 eV, in a periodic amorphous cell of about 72 metal atoms, made self-consistent at the one k-point (¼, ¼, ¼). Each run begins with a rough one in PBEsol, which in a charged cell gives a BRMIX warning, as it starts from neutral atoms. Every run is a single point at a structure that r²SCAN relaxed in our DFT code, in a cell that a learned potential had quenched. A defect's structure is a minimum from a search about one site. It needn't be the lowest there, nor its charge the stable one. The cell has one defect for about 100 O, and a uniform background cancels any charge. Its O are matched to the perfect film's by the least movement, which also names any vacant site, and a distance from the defect is from the nearest of that site and its H. r²SCAN and LAK are meta-GGAs, and HSE06 is a screened hybrid. A quadrupole coupling, as NMR sees it, is C_Q = eQV_zz/h, where V_zz is the largest principal value in size of the electric field gradient at the nucleus, with the atoms at rest and no spin. η is that tensor's asymmetry, from 0 to 1, and near 1 the sign of C_Q means little. Q is 2.85783 for ²H, −25.58 for ¹⁷O, 772 for ¹¹⁵In, 107 for ⁷¹Ga and 122 for ⁶⁷Zn, in mb (Pyykkö, Mol. Phys. 116, 1328, 2018), the last good to 8%. The cores are frozen, so their polarisation is left out. The atoms described are any H, any hydroxyl's O, the nearest metal to any H on metal and, where electrons are trapped, the nearby metal or pair of metals whose spheres gain most s electrons in r²SCAN. Beside an H, those must also match the metals that hold the electrons in our DFT code. If that leaves no O or no metal, the most changed one is added, which is that within 4 Å whose 1s level the defect moves most, up or down. In, Ga and Zn count as bonded to O within 2.65, 2.35 and 2.5 Å, and to H within 2.45, 2.2 and 2.25, and H to O within 1.3.", "film's_making": "The film is modelled by 6 cubic, periodic and stoichiometric cells of 156 atoms, with no surface and no hydrogen of their own. A learned potential cooled each from a melt, at 10 K/ps from 1,900 to 700 K, at no pressure. 2 more of this film's cells were dropped for beginning to crystallise. r²SCAN relaxed the cells to zero pressure, though a cube keeps a shear stress of about 1 GPa, and aged them: it put a vacancy (neutral, and +2) or a proton at each O, or a hydride beside each metal atom, relaxed, undid that and relaxed again, and kept any form that was over 0.04 eV lower with no O–O or metal–metal bond. A wider search can still find lower ones. A sputtered or ALD film isn't made so, and its structure may differ.", "known_errors": "Against PySCF's r²SCAN with all electrons in 11 small molecules, the gradients at In, Ga and Zn were on average 10 to 12% too small with the usual potentials, and 2 to 4% with semicore ones, which free the next s and p shells. With either they were about 4% too small at O, and 3% too large at H. In four cells of amorphous InGaZnO₄, semicore potentials raised In's by 10%, Ga's by 9% and Zn's by 4%. No value here is corrected for that. In five defects' cells with the usual potentials, a cutoff of 600 eV or four k-points moved an element's in r²SCAN by under 1% on average. No larger cell was tried, and no second code has repeated a film.", "lab_check": "Against seven measured couplings of Zn, Ga and O in crystalline oxides and hydroxides, r²SCAN's median miss was 20%, which misses our bar of 15%, LAK's 20% and HSE06's 18%. r²SCAN's were 20 to 26% too small at three Ga, 43% at the one Zn, and up to 17% too large at three O. With semicore potentials, which we tried afterwards, its median miss was 18%. We found none at In or H, or in a film.", "series": "Quadrupole couplings: added H atoms in amorphous In–Ga–Zn oxide (In:Ga:Zn = 1:1:4)", "cell": {"name": "cell 1, site 131", "atoms_with_no_defect": "In12 Ga12 Zn48 O84", "side_Å": 12.49, "film's_density_g/cm³": 5.7}, "charge": "−1", "hydrogen_is": "H on metal", "atoms_within_4_Å_of_the_defect_or_described_below,_by_their_numbers_in_this_cell,_xyz_in_Å": "H 156: 0.00 0.00 0.00; Zn 50: 0.24 0.30 -1.61; Zn 67: -1.74 0.57 0.00; Zn 41: -0.79 -2.25 0.48; O 108: -0.02 -1.39 2.01; Zn 27: 1.49 2.14 0.25; Zn 24: 1.70 -0.50 1.94; O 120: -1.15 1.76 -1.60; O 76: -2.22 -1.41 -0.64; O 150: 1.98 1.29 -1.43; O 109: -1.68 1.41 1.79; O 89: 1.93 1.43 1.99; O 110: 0.80 -1.08 -2.83; Zn 34: -0.95 -0.07 2.99; O 90: 0.65 -3.06 -0.72; O 131: 3.14 -1.05 0.61; O 112: 0.15 3.51 0.41; Zn 33: 2.24 -2.79 0.35; Zn 70: 3.47 0.13 -0.95; Ga 19: -1.17 3.20 1.66; O 91: -3.74 0.88 -0.34; Zn 36: -0.66 3.66 -1.42; In 7: -2.15 -2.05 -2.66", "about_this_form": ["This form came from a search for H on metal, which usually isn't the lowest at this charge: in r²SCAN a hydroxyl beside a metal–metal bond is often lower."], "nuclei": [{"nucleus": "²H of atom 156", "is": "an H on metal", "neighbours_(and_how_many_O_each_metal_has)": "Zn at 1.66 Å (3 O), Zn at 1.83 Å (4 O); nearest O at 2.44 and 2.64 Å", "C_Q_MHz": {"r²SCAN": 0.033, "LAK": 0.034, "HSE06": 0.033}, "η": {"r²SCAN": 0.9, "LAK": 0.91, "HSE06": 0.95}}, {"nucleus": "¹⁷O of atom 108", "is": "the most changed O within 4 Å", "neighbours_(and_how_many_O_each_metal_has)": "Zn at 1.89 Å (4 O), Zn at 1.92 Å (4 O), Zn at 1.94 Å (4 O)", "from_the_defect_Å": 2.44, "in_the_perfect_film": "Zn at 1.93 Å (4 O), Zn at 1.95 Å (4 O), Zn at 1.98 Å (4 O), Zn at 2.25 Å (5 O)", "moved_from_there_Å": 1.0, "in_the_perfect_film_in_r²SCAN": {"C_Q_MHz": 2.04, "η": 0.84}, "C_Q_MHz": {"r²SCAN": 4.32, "LAK": 4.11, "HSE06": 4.41}, "η": {"r²SCAN": 0.33, "LAK": 0.3, "HSE06": 0.34}}, {"nucleus": "⁶⁷Zn of atom 50", "is": "the nearest metal to an H on metal", "neighbours": "O at 1.92, 2.01 and 2.01 Å; H at 1.66 Å; nearest metal Zn at 2.57 Å", "from_the_defect_Å": 1.66, "in_the_perfect_film": "O at 1.87, 1.87 and 2.00 Å; nearest metal Ga at 2.83 Å", "moved_from_there_Å": 0.37, "in_the_perfect_film_in_r²SCAN": {"C_Q_MHz": 46.8, "η": 0.74}, "C_Q_MHz": {"r²SCAN": -19.9, "LAK": -20.0, "HSE06": -20.7}, "η": {"r²SCAN": 0.27, "LAK": 0.29, "HSE06": 0.31}}], "other_atoms_within_4_Å": {"columns": "the atom (and its neighbours), its distance from the defect in Å, C_Q in MHz in the perfect film in r²SCAN, the same here in r²SCAN, LAK and HSE06, and η here in r²SCAN", "rows": ["Zn 67 (4 O and 1 H, was 5 O) 1.83 -13.1 11.6 12.1 11.8 0.37", "Zn 41 (4 O) 2.43 -19.0 15.5 15.9 15.9 0.96", "Zn 27 (4 O) 2.62 15.0 13.2 13.6 13.4 0.47", "Zn 24 (4 O) 2.63 2.8 -15.0 -15.2 -15.6 0.44", "O 120 (Zn4) 2.64 -3.26 3.04 2.91 3.12 0.66", "O 76 (InZn3) 2.70 3.25 3.32 3.17 3.46 0.56", "O 150 (GaZn3) 2.76 2.05 2.41 2.37 2.46 0.45", "O 109 (GaZn3) 2.83 2.90 2.88 2.74 2.98 0.36", "O 89 (Zn4) 3.12 -2.15 -1.94 -1.88 -1.99 0.71", "O 110 (GaZn2) 3.13 5.22 4.75 4.48 4.92 0.31", "Zn 34 (4 O) 3.14 -16.0 -21.2 -21.5 -22.2 0.75", "O 90 (InZn3) 3.21 2.63 2.58 2.45 2.68 0.83", "O 131 (Zn4) 3.36 -2.51 -2.59 -2.43 -2.71 0.52", "O 112 (GaZn3) 3.53 -2.37 -2.45 -2.36 -2.57 0.09", "Zn 33 (4 O) 3.59 14.8 16.7 17.1 17.1 0.68", "Zn 70 (4 O) 3.60 11.5 11.8 12.1 12.1 0.88", "Ga 19 (4 O) 3.79 13.2 11.6 11.6 11.9 0.69", "O 91 (InZn3) 3.86 -3.43 -3.24 -3.05 -3.43 0.84", "Zn 36 (4 O) 3.98 16.3 -19.2 -19.6 -20.0 0.76", "In 7 (5 O) 3.99 -206 -199 -198 -214 0.83"]}, "run_times": ["r²SCAN ground state, with core levels and field gradients, in VASP, 2 runs (156 to 157 atoms): 739 to 817 s each on 16 vCPUs (AMD EPYC).", "LAK ground state, with core levels and field gradients, in VASP (157 atoms): 557 s on 16 vCPUs (Intel Xeon).", "HSE06 ground state, with core levels and field gradients, in VASP (157 atoms): 3,390 s on 16 vCPUs (AMD EPYC)."]}